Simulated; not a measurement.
{"formula": "MnHfSe4", "space_group": "P2/m", "property": "relaxed structure and formation energy", "method": {"name": "r²SCAN+rVV10", "program": "dft", "known_error": "On layered crystals in our tests, it missed measured formation enthalpies by 0.08 eV per atom and volumes by 1.9% on average. Its competing phases and elements may have used one too. Put on one zero, their energies agreed within 0.13 meV per atom in nine of ten, but about one magnetic run in fifty ended in another state."}, "notes": ["A learned potential took the relaxation's first steps, and DFT finished it. No distortion of lower symmetry was looked for, except any that an order of spins or orbitals brings, so the crystal may be unstable against one.", "The hull is built from a list of measured and predicted phases of these elements, in the same method. Most of those were relaxed by a learned potential and then loosely by DFT, which in a few left the potential's cell as it was.", "In our tests the cohesive energies of 22 transition metals missed by 0.4 eV per atom on average, and a compound carries its elements' errors in proportion.", "A label such as Se1 counts that element's sites, in the structure's order.", "Our list of phases has no other structure of this formula, so none was compared.", "r²SCAN+rVV10 can give a metal moments that are too large, or that the real one lacks, and can choose the wrong order."], "caution": "Some of these results are doubtful; see the notes after them.", "structure": {"cell": {"a": 6.256, "b": 3.669, "c": 6.072, "beta": 90.54}, "sites": [["Mn", "1a", 0, 0, 0], ["Hf", "1e", 0.5, 0.5, 0], ["Se", "2m", 0.3185, 0, 0.7443], ["Se", "2n", 0.1489, 0.5, 0.2397]], "relaxed_in": "r²SCAN+rVV10", "before_relaxation": {"source": "a calculated one from the Alexandria database", "space_group": "P2/m", "cell": {"a": 6.237, "b": 3.666, "c": 6.805, "beta": 90.02}, "sites": [["Mn", "1a", 0, 0, 0], ["Hf", "1e", 0.5, 0.5, 0], ["Se", "2m", 0.3193, 0, 0.7687], ["Se", "2n", 0.1456, 0.5, 0.218]]}}, "values": {"formation_energy_eV_per_atom": -1.06, "energy_above_hull_meV_per_atom": 55, "cohesive_energy_eV_per_atom": 4.55, "band_gap_eV": 0.0, "states_at_fermi_level_per_eV_per_atom": 0.04, "unenhanced_sommerfeld_coefficient_mJ_per_K2_per_mol_of_atoms": 0.1, "density_g_per_cm3": 6.54, "volume_Å3_per_atom": 23.23, "magnetic_order": "antiferromagnetic", "kind_of_order_is_decided_in_this_method": false, "net_moment_μB_per_formula_unit": 0.0, "formation_energy_with_spin_orbit_eV_per_atom": -1.06, "band_gap_with_spin_orbit_eV": 0.0, "states_at_fermi_level_with_spin_orbit_per_eV_per_atom": null, "dimensions_of_bonding": 2, "is_polar": false, "nearest_neighbours_Å": {"Mn–Se": 2.52, "Hf–Se": 2.65}, "neighbours": {"Mn": "6 Se (4 at 2.52 and 2 at 2.54 Å) [MnSe₆ octahedron, angles 86 to 94°]", "Hf": "6 Se at 2.65 Å [HfSe₆ octahedron]", "Se1": "1 Mn at 2.54 Å and 2 Hf at 2.65 Å", "Se2": "2 Mn at 2.52 Å and 1 Hf at 2.65 Å"}, "shortest_distances_of_other_pairs_Å": {"Mn–Hf": 3.63, "Mn–Mn": 3.67, "Hf–Hf": 3.67}, "lowest_mixture_of_other_formulas": [{"formula": "HfSe2", "space_group": "P-3m1", "share_of_atoms": 0.5, "formation_energy_eV_per_atom": -1.545, "structure_is_from": "the Materials Project"}, {"formula": "MnSe2", "space_group": "P-3m1", "share_of_atoms": 0.5, "formation_energy_eV_per_atom": -0.685, "structure_is_by_analogy": true}], "energy_above_that_mixture_meV_per_atom": 55}, "notes_on_the_results": {"notes": ["The values with spin–orbit coupling rest on a further run, with no atom moved and the spins started along c. All the others leave it out. The states vary steeply with energy near the Fermi level, so their average can be far from the density at that level itself.", "The states at the Fermi level are averaged over about 0.1 eV. Its bands overlap so little that this average may be what gives it most of them, so they and the Sommerfeld coefficient are only rough.", "Through its 6 Se, Mn shares edges with 2 Mn and 4 Hf. Through its 6 Se, Hf shares edges with 4 Mn and 2 Hf.", "The strongest bonds, judged by their lengths, form layers, and the shortest contact between those is Se–Se at 3.68 Å.", "The formation energy is relative to antiferromagnetic δ-Mn (lower in r²SCAN+rVV10 than its usual form), hcp Hf and trigonal Se.", "The MnSe₂ in the mixture lies 50 meV per atom below a measured form, which is in space group Pa-3 (COD 1010097).", "The magnetic order is undecided, since the lowest states are too close to rank with confidence.", "Any gap is under 0.05 eV, as the valence and conduction bands touch or nearly do. They are at most 0.03 eV apart.", "With spin–orbit coupling it has no gap, as the valence and conduction bands overlap by at least 0.10 eV.", "Its bands, in r²SCAN+rVV10, touch or overlap only slightly, and that functional can close a real gap."]}, "run_times": {"relaxation_and_ground_state": ["The learned potential PET-OMat, first guess at the structure, which DFT may not use (6 atoms): 11 s on 4 vCPUs (AMD EPYC).", "r²SCAN+rVV10 single point (6 atoms, 60 k-points, spin-polarised): 10 s on 4 vCPUs (AMD EPYC).", "r²SCAN+rVV10 single point, 18 runs (spin-polarised, light settings): from 11 s (6 atoms, 320 k-points) to 32 s (24 atoms, 80 k-points) on 16 vCPUs (AMD EPYC), summing to 5.1 min.", "r²SCAN+rVV10 relaxation, 5 runs (spin-polarised): from 24 s (6 atoms, 252 k-points, 6 steps) to 53 s (6 atoms, 240 k-points, 8 steps) on 16 vCPUs, summing to 3.2 min.", "r²SCAN+rVV10 single point with band energies, 3 runs (12 atoms, 324 k-points, spin-polarised): from 22 s (bands at 34 k-points) to 55 s (bands at 241 k-points) on 16 vCPUs (AMD EPYC), summing to 1.8 min.", "r²SCAN+rVV10 single point with density of states (12 atoms, 72 k-points, 576-point k-mesh for the density of states, spin-polarised): 34 s on 16 vCPUs (AMD EPYC).", "r²SCAN+rVV10+SOC single point with density of states (12 atoms, 72 k-points, 576-point k-mesh for the density of states): 7.4 min on 16 vCPUs (AMD EPYC).", "r²SCAN+rVV10+SOC single point with band energies (12 atoms, 72 k-points, bands at 12 k-points): 3.0 min on 16 vCPUs (AMD EPYC).", "Together these used 5.6 vCPU-hours."]}}